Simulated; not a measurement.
{"formula": "KAuF6", "space_group": "R-3m", "property": "band gap", "method": {"name": "HSE06, without phonons or spin–orbit coupling, but for the values that name the coupling", "program": "dft", "known_error": "In our one test on a compound with trivalent Cu, Ag or Au, the mixed-valent AgO, HSE06's gap was a few tenths of an eV narrower than the measured one, though it often overstates other metals' gaps between d levels."}, "notes": ["If this gap lies between the filled and the empty d levels of Au, excitations within that shell can absorb light far below it.", "The change that spin–orbit coupling makes to the gap is from HSE06 made self-consistent with it.", "Coordinates of k are in the reciprocal axes of the conventional cell.", "The remaining notes are on the crystal's structure and ground state.", "A real form can lie above another if it is made at high pressure or temperature. DFT can also misrank two forms, as r²SCAN puts rutile above anatase, and hcp Co above bcc."], "caution": "The crystal's structure or ground state is in some doubt; see the notes after the results.", "structure": {"cell": {"a": 7.596, "c": 7.254}, "sites": [["K", "3a", 0, 0, 0], ["Au", "3b", 0, 0, 0.5], ["F", "18h", 0.1157, 0.8843, 0.659]], "relaxed_in": "r²SCAN", "starting_structure": "a measured one from the Crystallography Open Database"}, "values": {"band_gap_eV": 4.35, "gap_type": "indirect", "valence_top_at": "zone-boundary point k = (0.5, 0.5, 0)", "conduction_bottom_at": "zone-boundary point k = (0, 1, 0.5)", "least_direct_gap_eV": 4.41, "least_direct_gap_at": "zone-boundary point k = (0.5, 0.5, 0)", "band_gap_with_spin_orbit_eV": 4.34, "gap_type_with_spin_orbit": "indirect, but nearly direct", "least_direct_gap_with_spin_orbit_eV": 4.35}, "ground_state": {"method": "r²SCAN", "program": "dft", "energy_above_hull_meV_per_atom": 6, "band_gap_eV": 2.71, "band_gap_with_spin_orbit_eV": 2.69, "magnetic_order": "none"}, "notes_on_the_results": {"notes": ["In hindsight, the test on AgO probably shows no error of HSE06's.", "The remaining notes are on the crystal's structure and ground state.", "The crystal lies 6 meV per atom above another structure of this formula, one from our own calculations in space group R-3."]}, "run_times": {"this_property": ["HSE06 single point with band energies, 2 runs (8 atoms): 10 s (54 k-points, bands at 1 k-point) and 20 s (5×5×5 k-mesh, bands at 3 k-points) on 16 vCPUs (AMD EPYC).", "HSE06+SOC single point with band energies (8 atoms, 54 k-points, bands at 1 k-point): 59 s on 16 vCPUs (AMD EPYC).", "Together these used 24 vCPU-minutes."]}}